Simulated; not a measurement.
{"formula": "RuRhPd", "space_group": "P4/nmm", "property": "electric field gradients and quadrupole couplings", "method": {"name": "r²SCAN", "program": "our DFT code", "known_error": "In our tests on 74 crystals, 83 quadrupole couplings of various elements lay typically 10% from the measured ones, and within 25% four times in five, though small ones can be far off."}, "notes": ["The gradients are for atoms at rest. Vzz is the tensor's principal value of largest size. A coupling is the size of eQVzz/h, for the isotope's tabulated quadrupole moment Q (Stone, IAEA, INDC(NDS)-0833, 2021).", "The gradient at Pd is what is left of large parts that cancel. In our repeats of gradients over 0.3 × 10²¹ V/m² that passed our other checks, our DFT code's and VASP's sizes differed by over a quarter at 3 of 36 sites of Pd and 12 of 55 of Pt."], "caution": "Some of these results are doubtful; see the notes after them.", "values": {"sites": {"Ru": {"Vzz_1e21_V_per_m2": -1.32, "asymmetry": 0.0, "isotope": "101Ru", "quadrupole_coupling_size_MHz": 14.7, "highest_NQR_line_MHz": 4.4}, "Rh": {"Vzz_1e21_V_per_m2": 0.62, "asymmetry": 0.0}, "Pd": {"Vzz_1e21_V_per_m2": 0.27, "asymmetry": 0.0, "Vzz_axis": "along c", "isotope": "105Pd", "quadrupole_coupling_size_MHz": 4.31, "highest_NQR_line_MHz": 1.29}}}, "structure": {"origin_choice": 2, "cell": {"a": 2.692, "c": 11.626}, "sites": [["Ru", "2c", 0.25, 0.25, 0.081], ["Rh", "2c", 0.25, 0.25, 0.7607], ["Pd", "2c", 0.25, 0.25, 0.4111]], "relaxed_in": "r²SCAN", "starting_structure": "a calculated one from the Alexandria database"}, "ground_state": {"method": "r²SCAN", "program": "our DFT code", "energy_above_hull_meV_per_atom": 43, "magnetic_order": "none"}, "notes_on_the_results": {"notes": ["At Pd, a coarser mesh of k-points changes the gradient by 12%.", "By Löwdin's projections, Pd's d orbitals hold 9.26 electrons, and dxy + dx²−y² − (dxz + dyz)/2 − dz² is −0.01, with z along the axis of Vzz. These counts move charge from anions to cations, so they compare only between sites with like neighbours, and to about 0.03 electron. A positive imbalance makes Vzz more positive, but uneven p orbitals, which aren't counted, often outweigh it.", "At Ru and Rh, a coarser mesh of k-points may change the gradient by up to a quarter, or by 0.04 × 10²¹ V/m² where it is small."]}, "run_times": {"this_property": ["Our DFT code, r²SCAN single point with electric field gradients (6 atoms, 4,500 k-points): 17 s on 16 vCPUs (AMD EPYC).", "Our DFT code, r²SCAN single point with electric field gradients (6 atoms, 2,312 k-points): 21 s on 4 vCPUs (AMD EPYC).", "Our DFT code, r²SCAN single point (6 atoms, 972 k-points): 20 s on 4 vCPUs (AMD EPYC).", "Together these used 7.3 vCPU-minutes."]}}